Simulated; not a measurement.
{"formula": "TiVRuSn", "space_group": "F-43m", "property": "Mössbauer parameters", "of": {"nucleus": "119Sn"}, "method": {"name": "r²SCAN", "program": "dft", "known_error": "In our tests its isomer shifts missed 27 measured ones by 0.12 mm/s on average, and its splittings were typically a quarter off, and too large for tin(II)."}, "notes": ["The parameters are for atoms at rest. Velocities are for the γ ray of 23.87 keV.", "The hyperfine field rests on the calculated magnetic order, leaves out its orbital and dipolar parts, and isn't given as a value. At Sb in Pd₂MnSb it was 15% too large (Phys. Rev. C 13, OSTI 7362589).", "The isomer shift is against CaSnO₃ or SnO₂, from the density at the nucleus by a straight line that is fitted to the measured shifts of 27 sites. How well it ranks similar crystals hasn't been tested.", "The values leave out spin–orbit coupling.", "The remaining notes are on the crystal's structure and ground state.", "r²SCAN can give a metal moments that are too large, or that the real one lacks, and can choose the wrong order."], "structure": {"cell": {"a": 6.338}, "sites": [["Ti", "4a", 0, 0, 0], ["V", "4c", 0.25, 0.25, 0.25], ["Ru", "4d", 0.75, 0.75, 0.75], ["Sn", "4b", 0.5, 0.5, 0.5]], "relaxed_in": "r²SCAN", "starting_structure": "a calculated one from the Alexandria database"}, "values": {"sites": {"Sn": {"isomer_shift_mm_per_s": 1.28, "quadrupole_splitting_mm_per_s": 0, "contact_hyperfine_field_T": null}}}, "ground_state": {"method": "r²SCAN", "program": "dft", "energy_above_hull_meV_per_atom": 0, "magnetic_order": "ferromagnetic"}, "notes_on_the_results": {"notes": ["At Sn the calculation gives a contact hyperfine field of −34.1 T, counted as positive along the crystal's net spin moment.", "By Löwdin's projections, Sn's valence shell holds 1.30 s and 3.20 p electrons. These counts move charge from anions to cations, so they compare only between sites with like neighbours, and to about 0.03 electron. In a few test crystals an s electron was worth about +3.6 mm/s of shift, and a p electron −0.4.", "The remaining notes are on the crystal's structure and ground state.", "Spin–orbit coupling takes the ground state's density of states at the Fermi level from 0.04 to 0.07 per eV per atom."]}, "run_times": {"this_property": ["r²SCAN single point with electric field gradients (4 atoms, 25×25×25 k-mesh, spin-polarised): 44 s on 16 vCPUs (AMD EPYC).", "r²SCAN single point with electric field gradients (4 atoms, 18×18×18 k-mesh, spin-polarised): 79 s on 4 vCPUs (Intel Xeon).", "r²SCAN single point (4 atoms, 15×15×15 k-mesh, spin-polarised): 52 s on 4 vCPUs (Intel Xeon).", "Together these used 20 vCPU-minutes."]}}